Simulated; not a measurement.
{"formula": "NiTe2", "space_group": "P-3m1", "property": "sound speeds, the Debye temperature, and rough estimates of the thermal conductivity", "method": {"name": "Christoffel's equation for sound, starting from the crystal as relaxed in OFR2", "program": "VASP 6.6.1", "run_in": "OFR2", "by_quantity": ["Debye temperature, longitudinal speed of sound, transverse speed of sound: OFR2, from the elastic constants"], "in_general": "The elastic constants, from strained cells in the ground state's own method, give the speeds and the Debye temperature. Cahill's model gives the conductivity of a glass, and Slack's formula a rough one for the crystal, with no scattering calculated and the anharmonicity guessed from Poisson's ratio. In our test on 51 measured crystals, with r²SCAN's elastic constants, Slack's was typically off by a factor of 2.6, either way. The ground state's own program gives the stresses. Our own scripts fit the elastic constants to them, and apply the published formulas.", "caveats": ["OFR2 has no long-range dispersion forces, so any speed that rests on contacts between neutral layers, chains or molecules is unsure."]}, "notes": ["OFR2 has no long-range dispersion forces, so any speed that rests on contacts between neutral layers, chains or molecules is unsure."], "values": {"longitudinal_sound_speed_of_a_polycrystal_in_km/s": 3.46, "shear_sound_speed_of_a_polycrystal_in_km/s": 1.88, "Debye_mean_of_the_sound_speeds_in_km/s": 2.0, "highest_sound_speed_in_any_direction_in_km/s": 4.27, "lowest_sound_speed_in_any_direction_in_km/s": 1.39, "acoustic_impedance_of_a_polycrystal_in_MRayl": 27.0, "Debye_temperature_from_the_elastic_constants_in_K": 212, "least_lattice_thermal_conductivity_at_300_K_by_Cahill's_model_in_W/(m_K)": 0.49, "lattice_thermal_conductivity_at_300_K_by_Slack's_formula_in_W/(m_K)": null}, "structure": {"cell": {"a": 3.839, "c": 5.242}, "sites": [["Ni", "1a", 0, 0, 0], ["Te", "2d", "1/3", "2/3", 0.248]], "relaxed_in": "OFR2", "starting_structure": "a measured one from the Crystallography Open Database"}, "notes_on_the_results": {"notes": ["Sound, from the elastic constants by VASP's OFR2: in a polycrystal 3.46 km/s lengthwise and 1.88 in shear, from a bulk modulus of 56.8 GPa, a shear modulus of 27.5 GPa and a density of 7.79 g/cm³. Its acoustic impedance is 27.0 MRayl.", "The three waves' speeds in km/s are 4.24, 2.50 and 1.39 along a; 2.79, 1.49 and 1.49 along c. Over all directions they range from 1.39 to 4.27.", "Debye temperature: 212 K, from a mean speed of 2.00 km/s, which is over the single crystal's directions and weights the slowest waves most.", "Cahill's model gives 0.49 W/(m K) at 300 K for the conductivity that its lattice would have as a glass, which is roughly the least that it could have.", "In OFR2 it is a metal, whose electrons carry and scatter heat, so Slack's estimate is left out."]}, "run_times": {"this_calculation": ["The learned potential PET-OMat, finite-difference Hessian to precondition DFT's relaxation, 4 runs (3 atoms): 9 to 10 s each on 4 vCPUs (AMD EPYC), summing to 38 s.", "VASP, OFR2 relaxation in a fixed cell for the elastic constants, 4 runs (3 atoms, 5,054 k-points): from 5.4 min (3 steps) to 9.4 min (4 steps) on 32 vCPUs, summing to 31 min.", "Together these used 16 vCPU-hours."]}}